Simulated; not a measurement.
{"material": "amorphous SiO₂/largely crystalline HfO₂ with an oxide layer of 50% Lu and 50% Mg", "family": "dipole layers between amorphous silica and largely crystalline hafnia", "design": {"dopant": "Mg", "codopant": "Lu", "share": 50}, "added_cations_1e14_per_cm2": {"Lu": 3.63, "Mg": 3.63}, "method": "Learned potentials made this structure. NEP89 quenched the two films, and PET-MAD relaxed them, and then, with every mass set to 25 u, melted the middle of the stack at 5000 K, held it at 3200 K for 4.5 ps, cooled it to 1400 K in 9 ps and then to 100 K, and relaxed it. r²SCAN at 500 eV (PAW, Γ point, dipole correction) then relaxed it for up to 12 steps, towards 0.12 eV/Å. Atoms tagged 0 stayed where the potentials put them, and those tagged 2 moved as one body. The undoped stacks' and crystalline oxides' values were calculated beforehand in the DFT code, with the same PAW files. A threshold shift is the vacuum step of a blank, which is the same stack with a layer of HfO₂, less this stack's.", "check_against_measurements": "This method missed its check: for six elements, differences between mean shifts were 0.32 V off, where 0.25 was allowed and predicting no change gives 0.44. That supports a large change's direction, and not its size. The other quantities are unchecked. No measured shift was compared for Lu.", "limits": "There is no silicon channel, gate metal or fixed charge, and the layer was put at the interface by hand. The potentials have no explicit long-range electrostatics. PET-MAD's energies favour large dipoles more than r²SCAN's do, so it probably exaggerates differences between layers. The slab's free faces can set its gap. The melt's height is fixed by an assumed volume for each oxide, which the added thickness mostly repeats.", "note": "This is one small glass. Its step scatters from glass to glass by 0.6 to 1.2 V, depending on the layer, so only the mean of many is a prediction. A state's shares are as the DFT code divides it among the atoms, and another division would give other shares.", "zero_of_the_shifts": "The blank only adds HfO₂ to HfO₂, which should shift nothing, yet its vacuum step lies 0.26 ± 0.05 V from that of the stack with no layer, for an unknown cause. So the zero of these shifts is unsure by about that much, and those from the blank were mostly more negative than the measured ones.", "threshold_shift_of_all_cells_V": {"mean": -0.289, "standard_error": 0.077, "cells": 128, "mean_from_the_stack_with_no_layer": -0.025}, "r2SCAN": {"vacuum_step_hafnia_less_silica_eV": 0.279, "slab_gap_eV": 3.689, "highest_filled_state_shares": {"O": 0.95, "Si": 0.0, "Hf": 0.05, "Lu": 0.0, "Mg": 0.0}, "lowest_empty_state_shares": {"O": 0.61, "Si": 0.37, "Hf": 0.0, "Lu": 0.0, "Mg": 0.02}, "threshold_shift_V": -1.545, "largest_force_left_eV_per_angstrom": 0.092, "dopants": {"Lu": {"effective_coordination_number": 5.33, "oxygen_bond_angstrom": 2.194, "share_of_its_oxygens_on_Si": 0.48, "share_of_its_oxygens_on_Hf": 0.67}, "Mg": {"effective_coordination_number": 4.41, "oxygen_bond_angstrom": 2.045, "share_of_its_oxygens_on_Si": 0.47, "share_of_its_oxygens_on_Hf": 0.65}}, "Si_O_Si_bridges": 41, "oxygens_on_one_Si": 14, "O_O_bonds": 0}, "structure_from_the_learned_potentials": {"cell_angstrom": [10.5, 10.5, 29.0], "elements": "O O Si O O O O O O Si Si O Si Si Si O O O Si O O O Si O O O Si Si O O Si O O O Si O Si O O Si O O O O O Si O Si O Si Si O O Si Si Si O O O O O Si O O O O Si Si O O O O Hf O O Hf Hf O O Hf O O O Hf O O O O O O O O O Hf O O O Hf Hf O O Hf O Hf O O Hf O Hf O Hf O O O Hf O Hf Hf O O O O O Hf Hf O Hf Hf Hf Hf O O O O O O Hf O O O O Hf O O O O O O Lu O O Mg O Lu O Lu Mg Mg Lu Mg O O", "tags": "011110111000001011111011111000010110111000100010011000110110111011010101211221211111222112112222112221111222212121111222221121121111112211222222111111111111111111", "positions_angstrom": [[4.499, 5.243, 8.271], [2.126, 2.633, 9.692], [7.689, 5.304, 10.208], [9.602, 8.922, 16.032], [2.838, 1.17, 15.274], [5.368, 9.921, 8.1], [7.54, 3.637, 10.35], [8.798, 1.126, 10.325], [2.634, 6.45, 12.7], [0.792, 3.009, 8.921], [7.914, 2.068, 6.647], [8.447, 5.785, 8.78], [2.76, 0.124, 5.906], [0.438, 2.083, 6.136], [3.618, 6.26, 13.946], [2.792, 8.955, 5.493], [0.554, 6.798, 15.352], [10.024, 4.381, 14.192], [0.433, 8.393, 15.296], [1.8, 3.491, 12.167], [10.404, 10.315, 11.784], [0.823, 3.657, 5.752], [3.667, 10.475, 11.358], [6.093, 0.936, 10.103], [9.226, 8.853, 9.941], [6.647, 1.8, 12.455], [2.822, 2.954, 11.116], [3.788, 9.513, 8.294], [1.086, 4.467, 8.202], [6.609, 2.054, 5.642], [2.963, 7.455, 6.324], [6.075, 5.676, 10.344], [4.731, 3.863, 6.016], [5.078, 10.082, 12.061], [4.507, 5.415, 9.863], [4.02, 1.155, 5.488], [2.111, 6.703, 11.204], [1.732, 9.015, 16.074], [5.156, 5.778, 13.446], [8.201, 5.135, 7.323], [9.337, 1.757, 5.894], [6.716, 5.608, 6.754], [8.405, 2.318, 14.934], [8.079, 3.522, 7.351], [2.84, 0.066, 7.526], [6.01, 0.874, 8.516], [8.673, 5.868, 11.304], [5.057, 2.26, 6.174], [9.622, 5.495, 6.553], [8.801, 2.648, 10.773], [6.409, 0.439, 11.656], [3.342, 8.028, 7.801], [1.396, 0.926, 5.446], [5.08, 5.308, 6.741], [1.062, 9.34, 12.314], [8.674, 3.482, 13.922], [7.493, 1.018, 7.837], [4.112, 4.052, 10.725], [2.528, 10.011, 12.425], [1.676, 6.366, 6.341], [3.454, 6.573, 10.278], [6.291, 5.554, 14.703], [10.086, 3.282, 9.984], [4.261, 6.503, 5.943], [3.484, 9.75, 9.905], [9.101, 3.071, 12.335], [0.707, 5.04, 6.69], [9.035, 10.083, 10.901], [0.707, 1.94, 7.718], [3.658, 1.588, 11.343], [5.08, 1.998, 7.787], [7.67, 9.93, 11.798], [9.067, 4.673, 22.015], [0.58, 10.296, 17.931], [1.963, 4.705, 19.909], [3.816, 2.086, 23.12], [7.316, 2.087, 23.122], [9.231, 2.405, 19.916], [5.565, 6.035, 23.495], [2.12, 8.738, 18.113], [2.244, 9.824, 19.892], [8.009, 7.515, 18.295], [2.212, 6.661, 18.022], [1.696, 1.378, 16.956], [0.312, 8.809, 21.739], [9.068, 3.23, 23.544], [3.815, 8.808, 21.736], [5.646, 6.687, 18.104], [7.475, 2.048, 17.873], [3.82, 6.087, 21.537], [5.463, 4.741, 19.915], [0.265, 7.889, 18.88], [7.31, 8.807, 21.737], [9.06, 9.921, 22.022], [7.314, 6.088, 21.537], [9.061, 0.787, 23.494], [3.227, 0.1, 17.567], [0.509, 5.93, 19.225], [5.563, 9.925, 22.025], [7.32, 3.558, 21.728], [2.065, 3.228, 23.538], [0.182, 1.152, 19.512], [3.9, 4.137, 17.528], [3.811, 3.071, 15.331], [6.798, 6.889, 15.417], [0.316, 6.089, 21.535], [5.568, 4.675, 22.013], [5.564, 0.79, 23.501], [0.312, 7.332, 23.125], [7.463, 9.918, 17.592], [3.814, 7.333, 23.125], [2.876, 5.186, 14.983], [9.06, 8.476, 23.549], [5.331, 2.03, 16.097], [0.793, 4.898, 15.686], [9.124, 5.095, 19.763], [9.277, 9.061, 18.052], [0.314, 2.085, 23.119], [2.063, 6.033, 23.491], [3.818, 3.557, 21.727], [2.064, 0.786, 23.492], [0.312, 0.838, 21.535], [5.594, 10.106, 19.874], [7.089, 5.938, 19.261], [7.31, 7.332, 23.126], [2.166, 2.003, 19.016], [8.957, 3.418, 18.266], [2.063, 9.92, 22.02], [6.365, 8.254, 16.942], [3.717, 3.772, 19.4], [7.336, 4.533, 13.812], [9.138, 10.216, 19.779], [1.291, 8.141, 11.2], [5.925, 9.686, 15.53], [3.822, 0.838, 21.538], [2.064, 8.476, 23.548], [3.936, 0.536, 19.421], [1.819, 3.238, 16.157], [7.311, 0.838, 21.538], [0.316, 3.558, 21.725], [5.561, 8.479, 23.554], [2.068, 4.672, 22.013], [9.064, 6.035, 23.493], [5.566, 3.232, 23.54], [0.874, 5.794, 10.771], [4.214, 8.436, 17.26], [7.377, 4.617, 17.851], [0.585, 8.802, 13.734], [3.826, 9.71, 15.484], [10.418, 4.913, 17.501], [4.246, 3.162, 13.48], [5.915, 3.329, 17.486], [3.837, 7.535, 14.862], [7.106, 0.951, 16.008], [5.442, 4.67, 15.735], [3.956, 6.249, 16.877], [9.902, 7.121, 10.357], [7.277, 0.732, 19.442], [5.746, 3.663, 12.295], [0.159, 4.456, 12.022], [10.346, 2.103, 17.588], [4.936, 2.214, 19.118]]}, "structure_after_r2SCAN": {"cell_angstrom": [10.5, 10.5, 29.0], "elements": "O O Si O O O O O O Si Si O Si Si Si O O O Si O O O Si O O O Si Si O O Si O O O Si O Si O O Si O O O O O Si O Si O Si Si O O Si Si Si O O O O O Si O O O O Si Si O O O O Hf O O Hf Hf O O Hf O O O Hf O O O O O O O O O Hf O O O Hf Hf O O Hf O Hf O O Hf O Hf O Hf O O O Hf O Hf Hf O O O O O Hf Hf O Hf Hf Hf Hf O O O O O O Hf O O O O Hf O O O O O O Lu O O Mg O Lu O Lu Mg Mg Lu Mg O O", "tags": "011110111000001011111011111000010110111000100010011000110110111011010101211221211111222112112222112221111222212121111222221121121111112211222222111111111111111111", "positions_angstrom": [[4.499, 5.243, 8.271], [2.152, 2.664, 9.672], [7.766, 5.287, 10.227], [9.985, 8.551, 16.124], [3.241, 0.875, 15.332], [5.368, 9.921, 8.1], [7.638, 3.609, 10.419], [8.97, 1.054, 10.341], [2.92, 6.314, 12.771], [0.792, 3.009, 8.921], [7.914, 2.068, 6.647], [8.447, 5.785, 8.78], [2.76, 0.124, 5.906], [0.438, 2.083, 6.136], [3.916, 6.034, 14.0], [2.792, 8.955, 5.493], [0.933, 6.5, 15.23], [10.305, 4.115, 14.275], [0.809, 8.094, 15.338], [2.003, 3.366, 12.224], [10.462, 10.18, 11.916], [0.823, 3.657, 5.752], [3.763, 10.448, 11.337], [6.17, 0.922, 10.086], [9.482, 8.795, 9.93], [6.937, 1.713, 12.353], [2.938, 2.904, 11.064], [3.788, 9.513, 8.294], [1.086, 4.467, 8.202], [6.609, 2.054, 5.642], [2.963, 7.455, 6.324], [6.149, 5.637, 10.313], [4.731, 3.863, 6.016], [5.183, 10.063, 12.032], [4.586, 5.377, 9.868], [4.02, 1.155, 5.488], [2.268, 6.611, 11.335], [2.121, 8.664, 16.119], [5.451, 5.543, 13.476], [8.201, 5.135, 7.323], [9.337, 1.757, 5.894], [6.716, 5.608, 6.754], [8.69, 2.036, 14.91], [8.079, 3.522, 7.351], [2.84, 0.066, 7.526], [6.01, 0.874, 8.516], [8.722, 5.883, 11.323], [5.057, 2.26, 6.174], [9.622, 5.495, 6.553], [8.881, 2.574, 10.821], [6.542, 0.363, 11.599], [3.342, 8.028, 7.801], [1.396, 0.926, 5.446], [5.08, 5.308, 6.741], [1.204, 9.284, 12.4], [8.936, 3.257, 13.966], [7.493, 1.018, 7.837], [4.224, 4.003, 10.718], [2.615, 10.056, 12.406], [1.676, 6.366, 6.341], [3.536, 6.522, 10.309], [6.606, 5.319, 14.739], [10.106, 3.265, 9.976], [4.261, 6.503, 5.943], [3.52, 9.696, 9.906], [9.323, 2.96, 12.351], [0.707, 5.04, 6.69], [9.183, 10.0, 10.898], [0.707, 1.94, 7.718], [3.79, 1.545, 11.192], [5.08, 1.998, 7.787], [7.746, 9.785, 11.657], [9.506, 4.287, 22.042], [0.987, 9.977, 17.976], [2.388, 4.342, 19.931], [4.254, 1.7, 23.148], [7.754, 1.701, 23.15], [9.644, 2.075, 19.954], [6.003, 5.649, 23.522], [2.51, 8.395, 18.158], [2.686, 9.435, 19.926], [8.399, 7.182, 18.363], [2.59, 6.304, 18.037], [2.096, 1.081, 17.02], [0.75, 8.423, 21.766], [9.507, 2.845, 23.572], [4.254, 8.423, 21.763], [6.046, 6.338, 18.171], [7.883, 1.729, 17.913], [4.258, 5.701, 21.564], [5.91, 4.339, 19.93], [0.669, 7.538, 18.931], [7.748, 8.422, 21.764], [9.498, 9.535, 22.049], [7.752, 5.703, 21.564], [9.499, 0.401, 23.522], [3.618, -0.23, 17.604], [0.936, 5.576, 19.266], [6.002, 9.539, 22.052], [7.758, 3.172, 21.756], [2.503, 2.842, 23.565], [0.586, 0.822, 19.565], [4.294, 3.793, 17.567], [4.18, 2.772, 15.372], [7.126, 6.63, 15.474], [0.754, 5.703, 21.562], [6.006, 4.289, 22.041], [6.003, 0.404, 23.528], [0.751, 6.946, 23.152], [7.887, 9.603, 17.67], [4.252, 6.947, 23.152], [3.223, 4.917, 15.003], [9.498, 8.091, 23.576], [5.739, 1.75, 16.103], [1.162, 4.611, 15.713], [9.548, 4.733, 19.788], [9.684, 8.709, 18.126], [0.752, 1.7, 23.146], [2.502, 5.647, 23.518], [4.256, 3.171, 21.754], [2.502, 0.4, 23.519], [0.75, 0.452, 21.563], [6.025, 9.724, 19.885], [7.506, 5.581, 19.295], [7.749, 6.947, 23.153], [2.58, 1.649, 19.074], [9.368, 3.095, 18.304], [2.502, 9.534, 22.047], [6.754, 7.948, 17.063], [4.14, 3.4, 19.44], [7.63, 4.317, 13.84], [9.567, 9.873, 19.832], [1.455, 8.05, 11.333], [6.319, 9.374, 15.637], [4.26, 0.452, 21.565], [2.502, 8.09, 23.575], [4.367, 0.16, 19.457], [2.188, 2.945, 16.164], [7.75, 0.453, 21.566], [0.754, 3.172, 21.752], [5.999, 8.094, 23.581], [2.506, 4.286, 22.041], [9.502, 5.649, 23.52], [6.005, 2.847, 23.567], [1.003, 5.704, 10.958], [4.599, 8.1, 17.354], [7.799, 4.298, 17.846], [0.856, 8.712, 13.836], [4.226, 9.421, 15.586], [10.818, 4.61, 17.52], [4.53, 2.872, 13.496], [6.32, 3.008, 17.54], [4.206, 7.28, 14.925], [7.504, 0.636, 16.076], [5.77, 4.407, 15.747], [4.361, 5.924, 16.94], [10.06, 7.068, 10.504], [7.698, 0.385, 19.481], [5.923, 3.563, 12.288], [0.371, 4.312, 12.178], [10.757, 1.793, 17.623], [5.343, 1.835, 19.123]]}, "run_times": ["melt and quench of 2 cells with the learned potential PET-MAD, 64 runs (162 atoms): 2,270 to 4,951 s each on 4 vCPUs (AMD EPYC, Intel Xeon).", "r²SCAN relaxation, 128 runs (162 atoms): 87 to 965 s each on 16 vCPUs (AMD EPYC, Intel Xeon).", "HSE06 single point, 4 runs (162 atoms): 624 to 1,263 s each on 16 vCPUs (AMD EPYC, Intel Xeon)."]}